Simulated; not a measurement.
{"formula": "Y3Fe4B4C3", "space_group": "I4/mmm", "property": "magnetic ground state among collinear orders", "method": {"name": "r²SCAN", "program": "dft", "known_error": "On metals of V to Ni other than oxides and halides in our tests, it told rightly whether a magnet has a net moment or is an antiferromagnet in 82 of 96, made strong magnets' net moments 14% too large on average, and gave moments to 13 of 22 that have no magnetic order. Its competing phases and elements may have used any of our builds. Put on one zero, their energies agreed within 0.13 meV per atom in nine of ten, but about one magnetic run in fifty ended in another state."}, "notes": ["The moments are spins alone, and a site's is that within a sphere whose radius is about 0.4 of its atom's shortest bond.", "A label such as Y2 counts that element's sites, in the structure's order.", "r²SCAN puts the magnetic metals Cr, Fe and Co too low in energy beside many of their compounds, so one that has been made can seem unstable, most of all where that element is among its competing phases.", "Plain r²SCAN's moments in the antiferromagnetic metals that we tested were about right where the measured ones are large, but 1 to 2 μB too high where those are about 2 μB or less. Plain r²SCAN also gives moments, small or large, to many metals that have no magnetic order."], "caution": "Some of these results are doubtful; see the notes after them.", "structure": {"cell": {"a": 3.513, "c": 27.269}, "sites": [["Y", "2a", 0, 0, 0], ["Y", "4e", 0, 0, 0.2974], ["Fe", "8g", 0, 0.5, 0.1022], ["B", "4e", 0, 0, 0.1535], ["B", "4e", 0, 0, 0.4461], ["C", "2b", 0, 0, 0.5], ["C", "4e", 0, 0, 0.2072]], "relaxed_in": "r²SCAN", "starting_structure": "a calculated one from the Open Quantum Materials Database"}, "values": {"magnetic_order": "antiferromagnetic", "kind_of_order_is_decided_in_this_method": true, "net_moment_μB_per_formula_unit": 0.0, "site_moments_μB": {"Y2": [0.04, -0.04], "Fe": [2.35, -2.35], "B1": [0.05, -0.05], "B2": [0.05, -0.05], "C2": [0.06, -0.06]}, "list_of_orders": [{"order": "the ground state's order (spins opposed in none of the Fe–Fe pairs at 2.49 Å, 1/9 at 5.56 Å and none at 8.07 Å)", "energy_meV_per_magnetic_atom": -41}, {"order": "spins opposed in none of the Fe–Fe pairs at 2.49 Å, 1/9 at 5.56 Å and all at 8.07 Å", "energy_meV_per_magnetic_atom": -18.0}, {"order": "parallel spins", "energy_meV_per_magnetic_atom": 0}, {"order": "spins opposed in none of the Fe–Fe pairs at 2.49 Å, none at 5.56 Å and all at 8.07 Å", "energy_meV_per_magnetic_atom": 11.3}, {"order": "spins opposed in all of the Fe–Fe pairs at 2.49 Å, 8/9 at 5.56 Å and none at 8.07 Å", "energy_meV_per_magnetic_atom": 284}]}, "ground_state": {"method": "r²SCAN", "program": "dft", "energy_above_hull_meV_per_atom": 59}, "notes_on_the_results": {"notes": ["By their coarse meshes of k-points, the list's energies can be several meV off.", "Spins are parallel out to 5.56 Å, and opposed in all of the Fe–Fe pairs at 5.57 Å and in all at 6.10 Å. The spins form (001) layers 5.6 to 8.1 Å apart, two up and two down.", "This is the lowest state found from 20 collinear starts. The list's distances and energies, per Fe, are from rougher runs with fewer k-points, on the structure relaxed from parallel spins. With the two compared states relaxed and with the full k-points, this state lies 44 meV per Fe below parallel spins. The list leaves out further states, from +79 up."]}}